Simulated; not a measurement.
{"formula": "Rb3(O2)F2", "space_group": "Immm", "property": "Bader charges", "method": {"name": "r²SCAN, with Bader's analysis of the density", "program": "our DFT code", "known_error": "In our tests on over 100 crystals, our DFT code's and VASP's mean charges of an element differed by 0.01 e in the median, and by about 0.3 e at most, in perchlorates, where our DFT code's match a calculation with all the electrons."}, "notes": ["A Bader charge is not an oxidation state: in a salt it's usually smaller, and in an alloy it also counts how the atoms share the space.", "Our own script averages the atoms' charges, and gives any maximum of the density on a bond between two like atoms of a non-metal or metalloid to those atoms.", "The remaining notes are on the crystal's structure and ground state.", "Where the moments lie on non-metals, the gap in r²SCAN can be far narrower than a hybrid functional's.", "r²SCAN can choose the wrong magnetic order, or give one to a crystal that really has none."], "caution": "The crystal's structure or ground state is in some doubt; see the notes after the results.", "structure": {"cell": {"a": 4.231, "b": 5.624, "c": 12.799}, "sites": [["Rb", "2a", 0, 0, 0], ["Rb", "4i", 0, 0, 0.3037], ["O", "4j", 0.5, 0, 0.4481], ["F", "4j", 0.5, 0, 0.1628]], "relaxed_in": "r²SCAN", "starting_structure": "a calculated one from the Alexandria database"}, "values": {"mean_charges_e": {"Rb": 0.88, "O": -0.44, "F": -0.88}, "mean_basin_volumes_Å3": {"Rb": 26.2, "O": 16.4, "F": 19.0}}, "ground_state": {"method": "r²SCAN", "program": "our DFT code", "energy_above_hull_meV_per_atom": 23, "magnetic_order": "ferromagnetic", "kind_of_order_is_decided_in_this_method": false}, "notes_on_the_results": {"notes": ["The remaining notes are on the crystal's structure and ground state.", "The magnetic order is undecided, since the lowest states are too close to rank with confidence.", "The gap depends on the order: in r²SCAN and on the same k-points, another state, with opposed spins and no net moment, has a gap that is 0.09 eV wider."]}, "run_times": {"this_property": ["Our DFT code, r²SCAN single point with Bader charges (7 atoms, 288 k-points, spin-polarised): 33 s on 4 vCPUs (Intel Xeon)."]}}